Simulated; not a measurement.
{"formula": "La3Sc2Zn3", "space_group": "Immm", "property": "orbital make-up of the electronic states", "method": {"name": "r²SCAN, with Löwdin's projections of the states", "program": "our DFT code", "known_error": "In our tests on 61 crystals, our DFT code and VASP agreed within 0.05 eV on a centre and 1 point on a share nine times in ten, but another choice of orbitals often changes a share by 10 to 60% of itself, and typically moves a centre by 0.1 eV, or by 0.3 for an early metal's d and 0.7 for a metal's p."}, "notes": ["Our DFT code projects the states on free atoms' orbitals, made orthogonal by Löwdin's method, and our own script averages over energy, so counts and shares are approximate.", "A shell's centre is the mean energy of the middle 80% of its filled states, over all its element's atoms, and its marks are the means around their 10% and 90% points. Its count includes its share of the bonds, so a formally empty shell has one too.", "In our tests against measurement (in arXiv:1505.05245 and arXiv:2007.11150), r²SCAN put the d states of Zn and Cd 1.6 to 3.2 eV too high.", "Energies are from the Fermi level, and states are counted down to −12 eV, or −17 for La 5d, Sc 3d and Zn 3d. A shell may have gaps between its marks, so its centre is a mean and needn't be a level. Weight in a distant band can pull a mark far out, and the centre too.", "Densities of states are of both spins, and are converged to about 5%, except beside narrow peaks and in dips. Those at the Fermi level are averaged over about 0.1 eV, so beside a steep edge they take in its tail.", "The rest of the states lies in shells that aren't named, such as most elements' outer s, or in no orbital, as between the atoms. Most metals' empty p shells aren't projected on, so their neighbours' counts and shares take in part of that weight.", "The d shells of La and Sc are wide enough to take in part of the neighbours' states, so their weight in the filled states and at the Fermi level can be too high.", "The f shell of La is empty in the free atom, so its count is mixed in from other states, and its weight in the filled states and at the Fermi level depends much on the projection."], "caution": "The crystal's structure or ground state is in some doubt; see the notes after the results.", "values": {"filled_shells": {"La 5d": {"electrons_per_atom": 2.7, "centre_eV": -1.49, "lower_mark_eV": -4.3, "upper_mark_eV": -0.2}, "La 4f": {"electrons_per_atom": 0.2, "centre_eV": -0.85, "lower_mark_eV": -3.5, "upper_mark_eV": -0.1}, "Sc 3d": {"electrons_per_atom": 1.8, "centre_eV": -0.91, "lower_mark_eV": -2.8, "upper_mark_eV": -0.2}, "Zn 3d": {"electrons_per_atom": 9.9, "centre_eV": -7.19, "lower_mark_eV": -7.3, "upper_mark_eV": -7.1}}, "states_at_the_fermi_level_per_eV_per_atom": 0.96, "mean_states_per_eV_per_atom_in_ranges_from_the_fermi_level": {"−1.5 to 0 eV": 0.91, "−0.3 to 0 eV": 0.9, "0 to 0.3 eV": 0.97, "0 to 1.5 eV": 1.19}, "shares_at_the_fermi_level_percent": {"La 5d": 53, "Sc 3d": 26, "La 4f": 5, "Zn 3d": 1, "the rest": 16}, "states_at_the_fermi_level_per_eV_per_atom_of_its_element": {"La 5d": 1.35, "La 4f": 0.12, "Sc 3d": 0.98, "Zn 3d": 0.019}}, "structure": {"cell": {"a": 3.612, "b": 5.338, "c": 21.46}, "sites": [["La", "2a", 0, 0, 0], ["La", "4j", 0.5, 0, 0.3777], ["Sc", "4i", 0, 0, 0.2343], ["Zn", "2c", 0.5, 0.5, 0], ["Zn", "4j", 0.5, 0, 0.1339]], "relaxed_in": "r²SCAN", "starting_structure": "a calculated one from the Alexandria database"}, "ground_state": {"method": "r²SCAN", "program": "our DFT code", "energy_above_hull_meV_per_atom": 67, "magnetic_order": "antiferromagnetic", "kind_of_order_is_decided_in_this_method": false}, "notes_on_the_results": {"notes": ["Within 1.5 eV of the Fermi level the density of states, per eV and atom and averaged over about 0.1 eV, is highest (1.90) at the upper end of that range. Within 1.5 eV of the Fermi level it is lowest (0.57) at the lower end of that range.", "The remaining notes are on the crystal's structure and ground state.", "The magnetic order is undecided, since the lowest states are too close to rank with confidence. DFT often gives a metal weak moments that the real one lacks, so this one's may not be real."]}, "run_times": {"this_property": ["Our DFT code, r²SCAN single point with density of states, 2 runs (16 atoms, 400 k-points, 2,268-point k-mesh for the density of states, spin-polarised): 6.0 to 12 min each on 16 vCPUs (AMD EPYC)."]}}